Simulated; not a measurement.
{"formula": "LiScSi2O6", "space_group": "C2/c", "property": "infrared spectrum", "method": {"name": "r²SCAN, from the harmonic vibrations at Γ and the Born charges", "program": "dft", "known_error": "In our tests of r²SCAN on 200 measured infrared and Raman lines of 41 crystals, half of the frequencies were within 1.6% and nine in ten within 7%, soft ones worst, but no intensity was compared with a measurement."}, "notes": ["By symmetry, the optical modes are 14Ag + 16Bg, seen in Raman spectra alone; and 13Au + 14Bu, seen in infrared spectra alone.", "Only a few kinds of bond are examined in naming a mode's motion, so it may also stretch others.", "The lines are at their harmonic, transverse frequencies. Stability away from Γ wasn't calculated. Intensities are areas, averaged over directions and for a mole of the formula as it's written. A relative one has the largest as 100, and is null where symmetry forbids the line. Brackets give the direction of the field that is absorbed. Only the main shares of the kinetic energy are given.", "The remaining notes are on the crystal's structure and ground state.", "The gap in r²SCAN is typically 20 to 30% too narrow, by our tests."], "caution": "Some of these results are doubtful; see the notes after them.", "values": {"infrared_active_lines": 27, "strongest_line_cm-1": 870, "its_intensity_km_per_mol": 1476, "total_intensity_km_per_mol": 8648, "highest_polar_longitudinal_frequency_cm-1": 1166, "lines": [{"frequency_cm-1": 89, "symmetry": "Bu (⊥ b)", "relative_intensity": 0, "raman_active": false, "kinetic_energy": "O 87%"}, {"frequency_cm-1": 94, "symmetry": "Ag", "relative_intensity": null, "raman_active": true, "kinetic_energy": "O 85%"}, {"frequency_cm-1": 126, "symmetry": "Bg", "relative_intensity": null, "raman_active": true, "kinetic_energy": "O 57%, Si 35%"}, {"frequency_cm-1": 157, "symmetry": "Bg", "relative_intensity": null, "raman_active": true, "kinetic_energy": "O 56%, Sc 37%"}, {"frequency_cm-1": 170, "symmetry": "Au (∥ b)", "relative_intensity": 7, "raman_active": false, "kinetic_energy": "O 69%, Sc 16%"}, {"frequency_cm-1": 183, "symmetry": "Ag", "relative_intensity": null, "raman_active": true, "kinetic_energy": "O 48%, Si 35%"}, {"frequency_cm-1": 196, "symmetry": "Ag", "relative_intensity": null, "raman_active": true, "kinetic_energy": "O 54%, Si 33%"}, {"frequency_cm-1": 213, "symmetry": "Bu (⊥ b)", "relative_intensity": 3, "raman_active": false, "kinetic_energy": "O 57%, Sc 28%"}, {"frequency_cm-1": 224, "symmetry": "Bg", "relative_intensity": null, "raman_active": true, "kinetic_energy": "O 45%, Sc 26%, Li 25%"}, {"frequency_cm-1": 246, "symmetry": "Bg", "relative_intensity": null, "raman_active": true, "kinetic_energy": "O 36%, Li 32%, Sc 27%"}, {"frequency_cm-1": 248, "symmetry": "Ag", "relative_intensity": null, "raman_active": true, "kinetic_energy": "O 52%, Sc 29%"}, {"frequency_cm-1": 259, "symmetry": "Bu (⊥ b)", "relative_intensity": 4, "raman_active": false, "kinetic_energy": "Li 35%, Sc 30%, O 26%"}, {"frequency_cm-1": 274, "symmetry": "Au (∥ b)", "relative_intensity": 5, "raman_active": false, "kinetic_energy": "O 75%, Sc 15%"}, {"frequency_cm-1": 282, "symmetry": "Bg", "relative_intensity": null, "raman_active": true, "kinetic_energy": "O 49%, Li 33%"}, {"frequency_cm-1": 285, "symmetry": "Bu (⊥ b)", "relative_intensity": 12, "raman_active": false, "kinetic_energy": "O 46%, Sc 30%, Li 16%"}, {"frequency_cm-1": 291, "symmetry": "Au (∥ b)", "relative_intensity": 11, "raman_active": false, "kinetic_energy": "Li 59%, O 30%"}, {"frequency_cm-1": 299, "symmetry": "Ag", "relative_intensity": null, "raman_active": true, "kinetic_energy": "Li 41%, O 35%, Sc 19%"}, {"frequency_cm-1": 302, "symmetry": "Bu (⊥ b)", "relative_intensity": 29, "raman_active": false, "kinetic_energy": "O 51%, Li 35%"}, {"frequency_cm-1": 313, "symmetry": "Bg", "relative_intensity": null, "raman_active": true, "kinetic_energy": "O 45%, Sc 40%"}, {"frequency_cm-1": 321, "symmetry": "Ag", "relative_intensity": null, "raman_active": true, "kinetic_energy": "O 53%, Li 39%"}, {"frequency_cm-1": 327, "symmetry": "Au (∥ b)", "relative_intensity": 2, "raman_active": false, "kinetic_energy": "O 63%, Sc 21%"}, {"frequency_cm-1": 345, "symmetry": "Bg", "relative_intensity": null, "raman_active": true, "kinetic_energy": "O 76%, Li 18%"}, {"frequency_cm-1": 356, "symmetry": "Bg", "relative_intensity": null, "raman_active": true, "kinetic_energy": "O 76%"}, {"frequency_cm-1": 360, "symmetry": "Bu (⊥ b)", "relative_intensity": 9, "raman_active": false, "kinetic_energy": "O 74%"}, {"frequency_cm-1": 364, "symmetry": "Ag", "relative_intensity": null, "raman_active": true, "kinetic_energy": "O 79%"}, {"frequency_cm-1": 378, "symmetry": "Au (∥ b)", "relative_intensity": 21, "raman_active": false, "kinetic_energy": "O 71%, Si 18%"}, {"frequency_cm-1": 388, "symmetry": "Bg", "relative_intensity": null, "raman_active": true, "kinetic_energy": "Li 61%, O 31%"}, {"frequency_cm-1": 392, "symmetry": "Au (∥ b)", "relative_intensity": 4, "raman_active": false, "kinetic_energy": "O 76%"}, {"frequency_cm-1": 397, "symmetry": "Ag", "relative_intensity": null, "raman_active": true, "kinetic_energy": "O 92%"}, {"frequency_cm-1": 405, "symmetry": "Bu (⊥ b)", "relative_intensity": 11, "raman_active": false, "kinetic_energy": "Li 53%, O 43%"}, {"frequency_cm-1": 413, "symmetry": "Bu (⊥ b)", "relative_intensity": 14, "raman_active": false, "kinetic_energy": "O 49%, Li 31%, Sc 17%"}, {"frequency_cm-1": 446, "symmetry": "Bu (⊥ b)", "relative_intensity": 75, "raman_active": false, "kinetic_energy": "O 68%, Si 24%"}, {"frequency_cm-1": 456, "symmetry": "Au (∥ b)", "relative_intensity": 23, "raman_active": false, "kinetic_energy": "O 66%, Si 29%"}, {"frequency_cm-1": 482, "symmetry": "Bg", "relative_intensity": null, "raman_active": true, "kinetic_energy": "O 59%, Li 17%"}, {"frequency_cm-1": 494, "symmetry": "Ag", "relative_intensity": null, "raman_active": true, "kinetic_energy": "O 78%, Si 21%"}, {"frequency_cm-1": 504, "symmetry": "Au (∥ b)", "relative_intensity": 1, "raman_active": false, "kinetic_energy": "O 67%, Si 26%"}, {"frequency_cm-1": 520, "symmetry": "Bg", "relative_intensity": null, "raman_active": true, "kinetic_energy": "O 68%, Sc 16%"}, {"frequency_cm-1": 548, "symmetry": "Au (∥ b)", "relative_intensity": 4, "raman_active": false, "kinetic_energy": "O 91%"}, {"frequency_cm-1": 566, "symmetry": "Bu (⊥ b)", "relative_intensity": 11, "raman_active": false, "kinetic_energy": "O 50%, Si 28%, Sc 18%"}, {"frequency_cm-1": 568, "symmetry": "Ag", "relative_intensity": null, "raman_active": true, "kinetic_energy": "O 55%, Si 32%"}, {"frequency_cm-1": 579, "symmetry": "Bg", "relative_intensity": null, "raman_active": true, "kinetic_energy": "O 62%, Si 23%"}, {"frequency_cm-1": 631, "symmetry": "Bu (⊥ b)", "relative_intensity": 12, "raman_active": false, "kinetic_energy": "O 52%, Si 42%"}, {"frequency_cm-1": 667, "symmetry": "Ag", "relative_intensity": null, "raman_active": true, "kinetic_energy": "O 64%, Si 35%"}, {"frequency_cm-1": 775, "symmetry": "Au (∥ b)", "relative_intensity": 0, "raman_active": false, "kinetic_energy": "Si 87%", "motion": "stretches Si–O"}, {"frequency_cm-1": 775, "symmetry": "Bg", "relative_intensity": null, "raman_active": true, "kinetic_energy": "Si 84%, O 15%", "motion": "stretches Si–O"}, {"frequency_cm-1": 852, "symmetry": "Bg", "relative_intensity": null, "raman_active": true, "kinetic_energy": "O 76%, Si 23%", "motion": "stretches Si–O"}, {"frequency_cm-1": 853, "symmetry": "Au (∥ b)", "relative_intensity": 14, "raman_active": false, "kinetic_energy": "O 78%, Si 22%", "motion": "stretches Si–O"}, {"frequency_cm-1": 870, "symmetry": "Bu (⊥ b)", "relative_intensity": 100, "raman_active": false, "kinetic_energy": "O 62%, Si 38%", "motion": "stretches Si–O"}, {"frequency_cm-1": 933, "symmetry": "Ag", "relative_intensity": null, "raman_active": true, "kinetic_energy": "O 58%, Si 42%", "motion": "stretches Si–O"}, {"frequency_cm-1": 973, "symmetry": "Bg", "relative_intensity": null, "raman_active": true, "kinetic_energy": "O 62%, Si 37%", "motion": "stretches Si–O"}, {"frequency_cm-1": 999, "symmetry": "Bu (⊥ b)", "relative_intensity": 30, "raman_active": false, "kinetic_energy": "O 66%, Si 34%", "motion": "stretches Si–O"}, {"frequency_cm-1": 1005, "symmetry": "Au (∥ b)", "relative_intensity": 71, "raman_active": false, "kinetic_energy": "O 66%, Si 34%", "motion": "stretches Si–O"}, {"frequency_cm-1": 1016, "symmetry": "Ag", "relative_intensity": null, "raman_active": true, "kinetic_energy": "O 73%, Si 26%", "motion": "stretches Si–O"}, {"frequency_cm-1": 1018, "symmetry": "Bu (⊥ b)", "relative_intensity": 80, "raman_active": false, "kinetic_energy": "O 76%, Si 24%", "motion": "stretches Si–O"}, {"frequency_cm-1": 1025, "symmetry": "Ag", "relative_intensity": null, "raman_active": true, "kinetic_energy": "O 75%, Si 25%", "motion": "stretches Si–O"}, {"frequency_cm-1": 1075, "symmetry": "Au (∥ b)", "relative_intensity": 31, "raman_active": false, "kinetic_energy": "O 88%", "motion": "stretches Si–O"}, {"frequency_cm-1": 1083, "symmetry": "Bg", "relative_intensity": null, "raman_active": true, "kinetic_energy": "O 87%", "motion": "stretches Si–O"}]}, "structure": {"cell": {"a": 9.783, "b": 8.986, "c": 5.359, "beta": 110.36}, "sites": [["Li", "4e", 0, 0.2545, 0.25], ["Sc", "4e", 0, 0.6065, 0.25], ["Si", "8f", 0.2002, 0.0866, 0.7225], ["O", "8f", 0.1212, 0.4159, 0.1583], ["O", "8f", 0.1279, 0.2483, 0.6499], ["O", "8f", 0.1455, 0.0102, 0.948]], "relaxed_in": "r²SCAN", "starting_structure": "a measured one from the Crystallography Open Database"}, "ground_state": {"method": "r²SCAN", "program": "dft", "energy_above_hull_meV_per_atom": 0, "magnetic_order": "none"}, "notes_on_the_results": {"notes": ["The second strongest line, at 1018 cm⁻¹, is 80% as strong as the strongest, so a small error could make them change places.", "The Born charges, as means over directions and each element's atoms, are 1.09 for Li, 3.67 for Sc, 3.45 for Si and −1.94 for O. A line's dipole needn't follow from the mean Born charges, since their principal values run from −3.22 to −1.17 for O."]}, "run_times": {"this_property": ["r²SCAN DFPT Γ-point phonons, permittivity and Born charges with their ground state (20 atoms, 45 k-points, further k-points of its own for the field's response): 27 s on 16 vCPUs (AMD EPYC)."]}}